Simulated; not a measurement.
{"formula": "Ag2Al2TeS3", "space_group": "C2", "property": "point defect", "of": {"defect": "N on S's site", "site": ["S", "2b", 0, 0.7446, 0.5]}, "method": {"name": "HSE06 supercell at one k-point, with the atoms held where r²SCAN left them after a search in PBEsol, and corrected for its size", "program": "VASP 6.6.1, with our DFT code for the band gap and the permittivities, and pydefect 0.10.1 for the correction"}, "notes": ["The remaining notes are on the crystal's structure and ground state.", "r²SCAN puts Cu's and Ag's filled d levels too high, so such a compound's gap is typically 0.6 to 1.1 eV too narrow, and can close."], "caution": "Some of these results are doubtful; see the notes after them.", "structure": {"cell": {"a": 12.043, "b": 5.796, "c": 6.028, "beta": 117.45}, "sites": [["Ag", "4c", 0.1412, 0, 0.8708], ["Al", "4c", 0.1313, 0.544, 0.3967], ["Te", "2a", 0, 0.3008, 0], ["S", "2b", 0, 0.7446, 0.5], ["S", "4c", 0.2496, 0.2874, 0.6989]], "relaxed_in": "r²SCAN", "starting_structure": "a calculated one from the Open Quantum Materials Database"}, "values": {"stable_charges": null, "transition_levels": null}, "ground_state": {"method": "r²SCAN", "program": "our DFT code", "energy_above_hull_meV_per_atom": 49, "magnetic_order": "none"}, "notes_on_the_results": {"notes": ["Charges from +1 to −1 were calculated, in a supercell of 48 atoms whose images lie 10.7 Å apart. There, at one mean-value k-point, away from Γ, VASP relaxed ten defect structures with PBEsol, and then, with r²SCAN, the best at each charge that the defect held. A relaxation stops, often at its first step in the second functional, once it is predicted to gain under 4 meV more in the first or 8 meV in the second, and that gain is counted. One that runs out of steps may have up to 50 meV left. The size correction (after Kumagai and Oba) uses a static permittivity of 8.0 to 8.7 by axis. Of two sites it is on the one that is lowest at a charge of −1, by 0.05 eV in PBEsol. Its other charges were started only there, and on another site its levels may differ.", "VASP then ran HSE06 on three of the defect's structures and on the perfect cell, with the atoms held. Those are the states that were stable in r²SCAN or might become so, and the hybrid hasn't tested any other charge. The valence-band top is the perfect cell's highest level, moved by r²SCAN's step from its k-point to the true top, and the gap of 2.6 eV is HSE06's by our DFT code. These values leave out spin–orbit coupling, which narrows the ground state's gap by 0.05 eV.", "Its levels in HSE06 aren't settled, since not every run finished soundly.", "Counting from the valence-band top, the study from r²SCAN's energies, in the same gap, has (0/−1) at 0.22 eV.", "These further numbers aren't settled. By HSE06's own states, at +1 and −1, (+1/−1) lies 0.15 eV above the valence-band top. The energy of so spread a hole depends on the cell. At its one k-point, the perfect crystal's highest filled level lies 0.03 eV below the valence-band top, and the hole gains up to 0.12 eV by exchange with itself."], "on_the_method": {"known_error": "Only two deep acceptors' levels were checked, which were 0.06 and 0.13 eV deeper than measured."}}, "run_times": {"this_property": ["Our DFT code, r²SCAN single point (8 atoms, 60 k-points): 9 s on 4 vCPUs (AMD EPYC).", "Our DFT code, HSE06 single point with band energies (8 atoms, 60 k-points, bands at 3 k-points): 64 s on 16 vCPUs (AMD EPYC).", "Our DFT code, r²SCAN single point with band energies (8 atoms, 5×5×5 k-mesh, bands at 4 k-points): 18 s on 4 vCPUs (AMD EPYC).", "Our DFT code, r²SCAN DFPT Γ-point phonons, permittivity and Born charges with their ground state (8 atoms, 96 k-points, further k-points of its own for the field's response): 30 s on 16 vCPUs (AMD EPYC).", "pydefect, finite-size charge corrections, 11 runs: 2 s each on 4 vCPUs (AMD EPYC), summing to 22 s.", "Its runs, timed or not, include those on the perfect crystal, and the semilocal search for the defect's structures."]}}